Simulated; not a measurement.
{"formula": "Zr8Sn", "space_group": "I4/mmm", "property": "surface energy and work function", "of": {"face": "(1 0 0)", "terminations": ["Zr2Sn, with 3 Zr at 1.62 Å beneath it as cut", "3 Zr, with 3 Zr at 1.64 Å beneath it as cut"]}, "method": {"name": "r²SCAN on a slab", "program": "dft", "known_error": "In our r²SCAN tests, work functions were 0.2 eV too low on average and up to 0.7 (37 faces of 16 crystals), and five elements' mean surface energies within 21% of measurement; compounds' are untested."}, "notes": ["The surface stress is rough: in our test on one face of a metal, it went from 0.8 to 1.9 N/m with the mesh and the thickness.", "The cut breaks 30.7 Zr–Zr (3.15 to 3.27 Å) and 11.8 Zr–Sn (3.14 to 3.23 Å) bonds per nm², for the two new faces together.", "The slab's two sides differ, so its energy and stress are their means, and any pair of numbers is in the order of the terminations.", "The slab is bare and stoichiometric. A learned potential (PET-OMat) chose its cut and starting positions, from which r²SCAN relaxed it, with its middle held. A reconstruction may have been missed, and no other thickness was tried.", "The values leave out spin–orbit coupling."], "structure": {"cell": {"a": 9.738, "c": 4.348}, "sites": [["Zr", "8h", 0.3351, 0.3351, 0], ["Zr", "8i", 0.332, 0, 0], ["Sn", "2a", 0, 0, 0]], "relaxed_in": "r²SCAN", "starting_structure": "a calculated one from the Alexandria database", "slab": {"atoms": 27, "thickness_A": 14.6, "surface_cell": {"a": 4.35, "b": 9.74, "gamma": 90.0}}}, "values": {"mean_surface_energy_J_per_m2": 1.74, "work_function_eV": [3.53, 3.1], "mean_tensile_surface_stress_averaged_over_directions_N_per_m": 1.7, "outer_atoms_move_out_from_slab_middle_A": [{"Zr": -0.1, "Sn": -0.1}, {"Zr": -0.13}]}, "ground_state": {"method": "r²SCAN", "program": "dft", "energy_above_hull_meV_per_atom": 33, "magnetic_order": "none"}, "notes_on_the_results": {"notes": ["Another cut of this face gives 1.75 J/m²."]}, "run_times": {"this_property": ["The learned potential PET-OMat, first guess at the structure, which DFT may not use (9 atoms): 9 s on 4 vCPUs (AMD EPYC).", "The learned potential PET-OMat, screening and relaxations of candidate slabs, 3 runs (at most 112 atoms): from 50 s (1 face) to 4.6 min (13 faces) on 16 vCPUs (AMD EPYC), summing to 6.8 min.", "r²SCAN relaxation in a fixed cell, 6 runs (cell with vacuum): from 39 s (27 atoms, 36 k-points, 5 steps) to 4.3 min (54 atoms, 16 k-points, 8 steps) on 16 vCPUs, summing to 11 min.", "r²SCAN single point, 11 runs: from 15 s (9 atoms, 1,088 k-points) to 5.0 min (54 atoms, 36 k-points, cell with vacuum) on 16 vCPUs, summing to 21 min.", "Together these used 10 vCPU-hours.", "These runs were for 6 cuts of its faces together."]}}